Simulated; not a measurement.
{"formula": "Mg4P6ON12", "space_group": "I-43m", "property": "Seebeck coefficient against doping and temperature", "of": {"carriers": "electrons"}, "method": {"name": "Boltzmann equation at a constant relaxation time, on r²SCAN's bands with spin–orbit coupling", "program": "The DFT code and BoltzTraP2 26.3.1", "known_error": "In our only tests with gaps over 1 eV in r²SCAN, on three oxides and TiCoSb, whose gaps reach 2.2 eV, it fell short of all 14 measured coefficients, typically by a third."}, "notes": ["BoltzTraP2 interpolated the bands from 71 k-points that symmetry leaves distinct, and misses further points near the edges by about 1 meV.", "Each mass is that of one parabolic band with as many electrons and the same conductivity or Seebeck coefficient.", "While one sign of carrier conducts, the coefficient depends on how the relaxation time changes with energy, and not on its length. The second set of values has scattering in proportion to the density of states, which in doped crystals missed measurements by more, nearly always falling short, and sometimes had the wrong sign.", "The highest power factor is sought among the dopings of 10¹⁷ to 10²¹ per cm³ that give the coefficient the carriers' own sign, and leave the Fermi level within 0.5 eV of the gap.", "Doping only moves the Fermi level in the static crystal's bands, which is crude at 10²¹ per cm³. Phonon drag and polarons are left out, and whether the crystal can be so doped or so heated isn't calculated.", "The remaining notes are on the crystal's structure and ground state.", "The gap in r²SCAN is typically 20 to 30% too narrow, by our tests."], "structure": {"cell": {"a": 8.091}, "sites": [["Mg", "8c", 0.1487, 0.1487, 0.1487], ["P", "12d", 0.25, 0.5, 0], ["O", "2a", 0, 0, 0], ["N", "24g", 0.139, 0.139, 0.4056]], "relaxed_in": "r²SCAN", "starting_structure": "a guess, made by putting other elements into another crystal's structure, and relaxing or resizing it with learned potentials"}, "values": {"net_doping_per_cm3": [1e+18, 1e+19, 1e+20, 1e+21], "seebeck_coefficient_microvolt_per_K": {"300 K": [-430, -238, -83, -24], "600 K": [-522, -326, -147, -41], "900 K": [-580, -383, -196, -57]}, "seebeck_coefficient_with_scattering_by_density_of_states_microvolt_per_K": {"300 K": [-376, -188, -47, 48], "600 K": [-464, -268, -92, 45], "900 K": [-516, -319, -131, 28]}, "conductivity_over_relaxation_time_1e18_per_ohm_m_s": {"300 K": [0.043, 0.43, 3.9, 19], "600 K": [0.039, 0.38, 3.5, 17], "900 K": [0.032, 0.32, 2.9, 15]}, "fermi_level_above_the_conduction_band_bottom_eV": {"300 K": [-0.06, 0.0, 0.12, 0.4], "600 K": [-0.19, -0.06, 0.09, 0.37], "900 K": [-0.34, -0.16, 0.04, 0.33]}, "conductivity_mass_in_electron_masses": {"300 K": [0.65, 0.66, 0.73, 1.5], "600 K": [0.73, 0.73, 0.8, 1.6], "900 K": [0.88, 0.89, 0.97, 1.9]}, "seebeck_mass_in_electron_masses": {"300 K": [0.61, 0.61, 0.63, 0.79], "600 K": [0.63, 0.63, 0.64, 0.68], "900 K": [0.65, 0.66, 0.67, 0.64]}, "highest_power_factor_over_relaxation_time_1e10_W_per_m_K2_s": {"300 K": 3.0, "600 K": 7.6, "900 K": 12}, "doping_at_that_power_factor_per_cm3": {"300 K": 4e+19, "600 K": 1e+20, "900 K": 2e+20}, "seebeck_coefficient_at_that_power_factor_microvolt_per_K": {"300 K": -138, "600 K": -150, "900 K": -163}, "gap_of_these_bands_eV": 4.39}, "ground_state": {"method": "r²SCAN", "program": "dft", "energy_above_hull_meV_per_atom": 0, "magnetic_order": "none"}, "notes_on_the_results": {"notes": ["The bands have a gap of 4.39 eV, against a gap of 4.39 eV without spin–orbit coupling.", "Within 0.3 eV of their bottom, the conduction bands have minima at Γ (one valley)."]}, "run_times": {"this_property": ["r²SCAN+SOC single point with band energies, 3 runs (23 atoms, 32 k-points): from 9 s (bands at 2 k-points) to 56 s (bands at 89 k-points) on 16 vCPUs (AMD EPYC), summing to 83 s.", "BoltzTraP2, band interpolation and Boltzmann transport (23 atoms, 20 bands, 71 irreducible k-points): 9 s on 4 vCPUs (AMD EPYC).", "BoltzTraP2, band interpolation and search for valleys (23 atoms, 20 bands, 71 irreducible k-points): 3 s on 4 vCPUs (AMD EPYC).", "Together these used 23 vCPU-minutes."]}}